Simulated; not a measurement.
{"formula": "CrPSe3", "space_group": "P2_1/m", "property": "relaxed structure and formation energy", "method": {"name": "r²SCAN+rVV10", "program": "dft", "known_error": "On layered crystals in our tests, it missed measured formation enthalpies by 0.08 eV per atom and volumes by 1.9% on average. Its competing phases and elements may have used any of our builds. Put on one zero, their energies agreed within 0.13 meV per atom in nine of ten, but about one magnetic run in fifty ended in another state."}, "notes": ["A learned potential took the relaxation's first steps, and DFT finished it. No distortion of lower symmetry was looked for, except any that an order of spins or orbitals brings, so the crystal may be unstable against one.", "The hull is built from a list of measured and predicted phases of these elements, in the same method. Most of those were relaxed by a learned potential and then loosely by DFT, which in a few left the potential's cell as it was.", "In our tests the cohesive energies of 22 transition metals missed by 0.4 eV per atom on average, and a compound carries its elements' errors in proportion.", "A label such as P1 counts that element's sites, in the structure's order.", "Without a U, the gap in r²SCAN+rVV10 of a compound with moments on an open d shell can be several times too narrow.", "r²SCAN+rVV10 can choose the wrong magnetic order, or give one to a crystal that really has none."], "caution": "Some of these results are doubtful; see the notes after them.", "values": {"formation_energy_eV_per_atom": -0.446, "energy_above_hull_meV_per_atom": 26, "cohesive_energy_eV_per_atom": 3.53, "band_gap_eV": 0.42, "gap_is_direct": false, "least_direct_gap_eV": 0.59, "density_g_per_cm3": 4.75, "volume_Å3_per_atom": 22.37, "magnetic_order": "ferromagnetic", "kind_of_order_is_decided_in_this_method": false, "net_moment_μB_per_formula_unit": 3.0, "dimensions_of_bonding": 2, "is_polar": false, "nearest_neighbours_Å": {"P–P": 2.24, "P–Se": 2.24, "Cr–Se": 2.48}, "neighbours": {"Cr": "6 Se at 2.48 to 2.61 Å [CrSe₆ octahedron, angles 83 to 98°]", "P1": "1 P at 2.24 Å and 3 Se (1 at 2.34 and 2 at 2.53 Å)", "P2": "3 Se (1 at 2.24 and 2 at 2.25 Å) and 1 P at 2.24 Å", "Se1, Se2 and Se3": "1 P at 2.24 to 2.34 Å and 2 Cr at 2.53 to 2.61 Å", "Se4": "2 Cr at 2.48 and 2.50 Å and 1 P at 2.53 Å"}, "shortest_distances_of_other_pairs_Å": {"Cr–Cr": 3.57}, "lowest_mixture_of_other_formulas": [{"formula": "CrPSe4", "space_group": "C2/m", "share_of_atoms": 0.72, "formation_energy_eV_per_atom": -0.424, "structure_is_by_analogy": true}, {"formula": "Cr2Se3", "space_group": "R-3", "share_of_atoms": 0.2, "formation_energy_eV_per_atom": -0.834, "structure_is_from": "the Materials Project"}, {"formula": "P", "share_of_atoms": 0.08}], "energy_above_that_mixture_meV_per_atom": 26}, "structure": {"cell": {"a": 6.174, "b": 11.258, "c": 6.991, "beta": 112.96}, "sites": [["Cr", "4f", 0.2444, 0.0841, 0.4721], ["P", "2e", 0.6266, 0.25, 0.2246], ["P", "2e", 0.7849, 0.25, 0.5721], ["Se", "2e", 0.0032, 0.25, 0.2186], ["Se", "2e", 0.4976, 0.25, 0.6914], ["Se", "4f", 0.0199, 0.0936, 0.7123], ["Se", "4f", 0.4761, 0.0445, 0.2539]], "relaxed_in": "r²SCAN+rVV10", "before_relaxation": {"source": "a calculated one from the Materials Project", "space_group": "C2/m", "cell": {"a": 6.355, "b": 10.988, "c": 7.012, "beta": 107.5}, "sites": [["Cr", "4g", 0, 0.1673, 0], ["P", "4i", 0.4433, 0, 0.8317], ["Se", "4i", 0.2116, 0, 0.2294], ["Se", "8j", 0.2417, 0.1821, 0.7712]]}}, "measured": ["The measured magnetic order is antiferromagnetic, an incommensurate spin-density wave, at 25 K, by neutron diffraction, on a powder, for the crystal whose published structure has space group C2/m (Mallesh et al., arXiv:2210.15094, 2022).", "The measured Néel temperature is about 126 K, from the magnetic susceptibility, on a polycrystal, for the crystal whose published structure has space group C2/m (Mallesh et al., arXiv:2210.15094, 2022).", "A real order can be non-collinear, or repeat over a longer distance than any of the few arrangements that are calculated."], "notes_on_the_results": {"notes": ["The crystal's relaxation began in space group C2/m with 10 atoms in the primitive cell, and didn't keep that symmetry.", "Through its 6 Se, Cr shares edges with 3 Cr, and corners with 6 P. Through its 3 Se, each P shares corners with 6 Cr.", "The strongest bonds, judged by their lengths, form layers, and the shortest contact between those is P–Se at 3.49 Å.", "The formation energy is relative to antiferromagnetic bcc Cr, black P (measured enthalpies usually start from red P or else from white P, which lies higher) and trigonal Se.", "Another structure of this formula, one built by analogy with a form of CrSbSe₃, in space group Pnma, lies 31 meV per atom above the crystal.", "The magnetic order is undecided, since an order that lay near or below parallel spins in rougher runs has no final run on this structure.", "The gap depends on the magnetic order: on the k-points of the final runs in r²SCAN+rVV10, an order with opposed spins at +18.7 meV per Cr has a gap about 0.5 eV wider than the given order's.", "The band gap is indirect, from a point near k = (0.25, 0, 0.16) to the zone-boundary point k = (0.5, 0, −0.5). Both edges of the gap belong to the majority spin. The least direct gap within one spin lies at a point near k = (0.5, 0.21, −0.5). Here k is in the reciprocal axes of the conventional cell."]}, "run_times": {"relaxation_and_ground_state": ["r²SCAN+rVV10 single point (10 atoms, 45 k-points, spin-polarised): 10 s on 4 vCPUs (AMD EPYC).", "r²SCAN+rVV10 single point, 38 runs: from 7 s (10 atoms, 192 k-points, light settings) to 54 s (40 atoms, 54 k-points, spin-polarised, light settings) on 16 vCPUs (AMD EPYC), summing to 11 min.", "r²SCAN+rVV10 relaxation, 19 runs (spin-polarised): from 16 s (10 atoms, 180 k-points, 2 steps) to 3.9 min (40 atoms, 24 k-points, 19 steps) on 16 vCPUs (AMD EPYC), summing to 21 min.", "r²SCAN+rVV10 single point with band energies, 3 runs (20 atoms, 90 k-points, spin-polarised): from 36 s (bands at 58 k-points) to 61 s (bands at 127 k-points) on 16 vCPUs (AMD EPYC), summing to 2.2 min.", "Together these used 9.0 vCPU-hours."]}}